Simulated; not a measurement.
{"formula": "Ca3Mg2Zn7", "space_group": "R-3m", "property": "relaxed structure and formation energy", "method": {"name": "r²SCAN", "program": "dft", "known_error": "On alloys and other crystals with few anions or none in our tests, it missed measured formation enthalpies by 0.05 eV per atom and volumes by 1.5% on average. Its competing phases and elements may have used any of our builds. Put on one zero, their energies agreed within 0.13 meV per atom in nine of ten, but about one magnetic run in fifty ended in another state."}, "notes": ["A learned potential took the relaxation's first steps, and DFT finished it. No distortion of lower symmetry was looked for, except any that an order of spins or orbitals brings, so the crystal may be unstable against one.", "The hull is built from a list of measured and predicted phases of these elements, in the same method. Most of those were relaxed by a learned potential and then loosely by DFT, which in a few left the potential's cell as it was.", "The states at the Fermi level are averaged over about 0.1 eV.", "A label such as Ca1 counts that element's sites, in the structure's order.", "The formation energy is relative to fcc Ca, hcp Mg and hcp Zn.", "Our list of phases has no other structure of this formula, so none was compared."], "structure": {"cell": {"a": 5.577, "c": 26.305}, "sites": [["Ca", "3a", 0, 0, 0], ["Ca", "6c", 0, 0, 0.1407], ["Mg", "6c", 0, 0, 0.3336], ["Zn", "3b", 0, 0, 0.5], ["Zn", "18h", 0.1645, 0.8355, 0.2473]], "relaxed_in": "r²SCAN", "before_relaxation": {"source": "a calculated one from the Alexandria database", "space_group": "R-3m", "cell": {"a": 5.566, "c": 27.306}, "sites": [["Ca", "3a", 0, 0, 0], ["Ca", "6c", 0, 0, 0.1416], ["Mg", "6c", 0, 0, 0.3337], ["Zn", "3b", 0, 0, 0.5], ["Zn", "18h", 0.1647, 0.8353, 0.2473]]}}, "values": {"formation_energy_eV_per_atom": -0.242, "energy_above_hull_meV_per_atom": 24, "cohesive_energy_eV_per_atom": 1.91, "band_gap_eV": 0.0, "states_at_fermi_level_per_eV_per_atom": 0.43, "unenhanced_sommerfeld_coefficient_mJ_per_K2_per_mol_of_atoms": 1.02, "density_g_per_cm3": 4.4, "volume_Å3_per_atom": 19.68, "magnetic_order": "none", "dimensions_of_bonding": 3, "is_polar": false, "nearest_neighbours_Å": {"Zn–Zn": 2.68, "Mg–Zn": 2.77, "Ca–Zn": 3.14, "Ca–Mg": 3.22}, "neighbours": {"Ca1": "6 Mg at 3.22 Å, 12 Zn at 3.59 Å and 2 Ca at 3.70 Å", "Ca2": "12 Zn (6 at 3.14, 3 at 3.22 and 3 at 3.29 Å) and 4 Ca (3 at 3.50 and 1 at 3.70 Å)", "Mg": "6 Zn (3 at 2.77 and 3 at 2.79 Å), 3 Ca at 3.22 Å and 3 Mg at 3.22 Å", "Zn1": "6 Zn at 2.68 Å and 6 Ca at 3.29 Å [icosahedron]", "Zn2": "5 Zn (1 at 2.68, 2 at 2.75 and 2 at 2.83 Å), 2 Mg at 2.77 and 2.79 Å and 5 Ca (2 at 3.14, 1 at 3.22 and 2 at 3.59 Å) [icosahedron]"}, "lowest_mixture_of_other_formulas": [{"formula": "CaZn2", "space_group": "Imma", "share_of_atoms": 0.429, "formation_energy_eV_per_atom": -0.318, "structure_is_from": "the Materials Project"}, {"formula": "CaMgZn5", "space_group": "Pnma", "share_of_atoms": 0.333, "formation_energy_eV_per_atom": -0.263, "structure_is_from": "Alexandria"}, {"formula": "CaMg2Zn", "space_group": "Cmcm", "share_of_atoms": 0.238, "formation_energy_eV_per_atom": -0.175, "structure_is_from": "OQMD"}], "energy_above_that_mixture_meV_per_atom": 24}, "notes_on_the_results": {"notes": ["The relaxed crystal is itself among the listed phases, one from Alexandria.", "No lower state came from starting with parallel or opposed spins."]}, "run_times": {"relaxation_and_ground_state": ["The learned potential PET-MAD, first guess at the structure, which DFT may not use (12 atoms): 11 s on 4 vCPUs (AMD EPYC).", "r²SCAN single point, 9 runs (12 atoms): from 9 s (49 k-points, spin-polarised) to 28 s (196 k-points, spin-polarised, light settings) on 4 vCPUs, summing to 2.5 min.", "r²SCAN single point, 3 runs (24 atoms, spin-polarised, light settings): from 13 s (98 k-points) to 20 s (100 k-points) on 16 vCPUs (AMD EPYC), summing to 48 s.", "r²SCAN relaxation (12 atoms, 196 k-points, 5 steps): 10 s on 16 vCPUs (Intel Xeon).", "r²SCAN single point with band energies (12 atoms, 196 k-points, bands at 98 k-points): 11 s on 16 vCPUs (AMD EPYC).", "Together these used 29 vCPU-minutes."]}}